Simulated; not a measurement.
{"formula": "Na3Ca3AlSb4", "space_group": "P6_3mc", "property": "Bader charges", "method": {"name": "r²SCAN+rVV10, with Bader's analysis of the density", "program": "our DFT code", "known_error": "In our tests on over 100 crystals, our DFT code's and VASP's mean charges of an element differed by 0.01 e in the median, and by about 0.3 e at most, in perchlorates, where our DFT code's match a calculation with all the electrons."}, "notes": ["A Bader charge is not an oxidation state: in a salt it's usually smaller, and in an alloy it also counts how the atoms share the space.", "Our own script averages the atoms' charges, and gives any maximum of the density on a bond between two like atoms of a non-metal or metalloid to those atoms.", "The values leave out spin–orbit coupling.", "The remaining notes are on the crystal's structure and ground state.", "Without spin–orbit coupling, a narrow gap in r²SCAN+rVV10 of a compound of Sb, Te, Hg or Tl can be too wide as well as too narrow."], "structure": {"cell": {"a": 9.974, "c": 7.578}, "sites": [["Na", "6c", 0.1409, 0.8591, 0], ["Ca", "6c", 0.4791, 0.5209, 0.3227], ["Al", "2b", "1/3", "2/3", 0.6973], ["Sb", "2b", "1/3", "2/3", 0.0556], ["Sb", "6c", 0.1874, 0.8126, 0.5913]], "relaxed_in": "r²SCAN+rVV10", "starting_structure": "a measured one from the Crystallography Open Database"}, "values": {"mean_charges_e": {"Na": 0.81, "Ca": 1.41, "Al": 1.7, "Sb": -2.09}, "mean_basin_volumes_Å3": {"Na": 11.1, "Ca": 16.0, "Al": 9.4, "Sb": 58.3}}, "ground_state": {"method": "r²SCAN+rVV10", "program": "our DFT code", "energy_above_hull_meV_per_atom": 0, "magnetic_order": "none"}, "run_times": {"this_property": ["Our DFT code, r²SCAN+rVV10 single point with Bader charges (22 atoms, 80 k-points): 27 s on 16 vCPUs (AMD EPYC)."]}}